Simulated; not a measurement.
{"formula": "La2NiAu3Al4", "space_group": "P-4m2", "property": "electric field gradients and quadrupole couplings", "method": {"name": "r²SCAN", "program": "our DFT code", "known_error": "These runs use's own PAW data, which differ from the ground state's."}, "notes": ["The gradients are for atoms at rest. Vzz is the tensor's principal value of largest size. A coupling is the size of eQVzz/h, for the isotope's tabulated quadrupole moment Q (Stone, IAEA, INDC(NDS)-0833, 2021). A site's number counts its element's sites in the structure's order.", "Spin–orbit coupling is left out, which can move the gradients at and beside Au. In our tests it moved some heavy elements' by next to nothing, and Bi's in Bi₂Se₃ by over half.", "At La, Ni, Al1, Al2 and Al3, a coarser mesh of k-points may change the gradient by up to a quarter, or by 0.04 × 10²¹ V/m² where it is small."], "caution": "Some of these results are doubtful; see the notes after them.", "structure": {"cell": {"a": 4.387, "c": 10.441}, "sites": [["La", "2g", 0, 0.5, 0.2439], ["Ni", "1a", 0, 0, 0], ["Au", "1b", 0.5, 0.5, 0], ["Au", "2g", 0, 0.5, 0.6345], ["Al", "1c", 0.5, 0.5, 0.5], ["Al", "1d", 0, 0, 0.5], ["Al", "2g", 0, 0.5, 0.8816]], "relaxed_in": "r²SCAN", "starting_structure": "a calculated one from the Alexandria database"}, "values": {"sites": {"La": {"Vzz_1e21_V_per_m2": 6.06, "asymmetry": 0.02, "isotope": "139La", "quadrupole_coupling_size_MHz": 30.2, "highest_NQR_line_MHz": 6.47}, "Ni": {"Vzz_1e21_V_per_m2": -0.49, "asymmetry": 0.0, "isotope": "61Ni", "quadrupole_coupling_size_MHz": 1.91, "highest_NQR_line_MHz": 0.953}, "Au1": {"Vzz_1e21_V_per_m2": -2.11, "asymmetry": 0.0, "Vzz_axis": "along c", "isotope": "197Au", "quadrupole_coupling_size_MHz": 27.9, "highest_NQR_line_MHz": 13.9}, "Au2": {"Vzz_1e21_V_per_m2": 5.44, "asymmetry": 0.12, "Vzz_axis": "along c (towards a neighbouring Al)", "isotope": "197Au", "quadrupole_coupling_size_MHz": 72.0, "highest_NQR_line_MHz": 36.1}, "Al1": {"Vzz_1e21_V_per_m2": -0.81, "asymmetry": 0.0, "isotope": "27Al", "quadrupole_coupling_size_MHz": 2.88, "highest_NQR_line_MHz": 0.864}, "Al2": {"Vzz_1e21_V_per_m2": -0.81, "asymmetry": 0.0, "isotope": "27Al", "quadrupole_coupling_size_MHz": 2.86, "highest_NQR_line_MHz": 0.859}, "Al3": {"Vzz_1e21_V_per_m2": 0.24, "asymmetry": 0.99, "isotope": "27Al", "quadrupole_coupling_size_MHz": 0.856, "highest_NQR_line_MHz": 0.227}}}, "ground_state": {"method": "r²SCAN", "program": "our DFT code", "energy_above_hull_meV_per_atom": 50, "magnetic_order": "none"}, "repeats": [{"of": "a calculation of field gradients", "report": ["Electric field gradients at Au, by VASP in r²SCAN, for the crystal at rest. Vzz is the tensor's principal value of largest size, in 10²¹ V/m², and η its asymmetry. C_Q is the size of eQVzz/h, for ¹⁹⁷Au, which has spin 3/2 and Q = +547 mb. Every atom is held where it was in our DFT code's calculation of the field gradients.", "Au1: Vzz = −1.67 along c and η = 0, so ¹⁹⁷Au has C_Q = 22.1 MHz and its NQR line at 11.1 MHz. A coarser mesh of k-points changes it by 10%.", "Au2: Vzz = +4.81 along c (towards a neighbouring Al) and η = 0.15, so ¹⁹⁷Au has C_Q = 63.6 MHz and its NQR line at 31.9 MHz. A coarser mesh of k-points changes it by 5%.", "Of these sites Au2 counts, since its gradient is the largest.", "Vzz at other sites: La +5.86, Ni −0.82, Al1 −0.80, Al2 −0.80, Al3 −0.31.", "Spin–orbit coupling is left out, which can move the gradients at and beside Au.", "The number of sites follows from the structure, which the repeat holds, so it isn't checked.", "In our repeats of about 150 crystals, VASP's gradients of over 10²¹ V/m² at Os to Hg differed in size from those of our DFT code by a median 19%, and were the larger four times in five."]}], "notes_on_the_results": {"notes": ["At Au1, a coarser mesh of k-points changes the gradient by 7%.", "By Löwdin's projections in our DFT code, Au1's d orbitals hold 9.55 electrons, and dxy + dx²−y² − (dxz + dyz)/2 − dz² is 0.00, with z along the axis of Vzz; Au2's d orbitals hold 9.52 electrons, and dxy + dx²−y² − (dxz + dyz)/2 − dz² is −0.01, with z along the axis of Vzz. These counts move charge from anions to cations, so they compare only between sites with like neighbours, and to about 0.03 electron. A positive imbalance makes Vzz more positive, but uneven p orbitals, which aren't counted, often outweigh it.", "The gradient at Au1 and Au2 is less sure than the known error says. Those of linear gold(I) were 11 to 38% too small, and those of square-planar gold(III) up to 1.9 mm/s off, most of all where the measured one is near zero.", "The gradient at Ni is less sure than the known error says. In our repeats of gradients over 0.3 × 10²¹ V/m² that passed our other checks, our DFT code's and VASP's sizes differed by over a quarter at 17 of 48 sites of Ni, against 4% of the sites of most other elements.", "Where the asymmetry is near 1, Vzz's sign and axis say little."]}, "run_times": {"this_property": ["Our DFT code, r²SCAN single point with electric field gradients (10 atoms, 1,960 k-points): 2.5 min on 4 vCPUs (Intel Xeon).", "Our DFT code, r²SCAN single point with electric field gradients on a coarser k-mesh as a check (10 atoms, 968 k-points): 2.1 min on 4 vCPUs (Intel Xeon).", "Our DFT code, r²SCAN single point (10 atoms, 432 k-points): 41 s on 4 vCPUs (AMD EPYC).", "Together these used 21 vCPU-minutes."]}}